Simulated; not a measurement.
{"property": "XPS core-level shifts at a defect", "host": "hexagonal La₂O₃", "formula": "La2O3", "space_group": "P-3m1", "defect": "Al on a site of La", "symbol": "Al_La(0)", "charge": 0, "series": ["Core-level shifts of the host's atoms around a guest on a site of La in hexagonal La₂O₃"], "method": "Every value is calculated by DFT, and not measured, in the plane-wave PAW program VASP 6.6.1. The cell has 120 sites, on a lattice from r²SCAN in our DFT code, with one mean-value k-point, a cutoff of 410 eV and the PAW files Al_GW, La and O. The start is the lowest state of this charge in an earlier search of many sites, shapes and spins, in r²SCAN and HSE06. Its relaxation is in the meta-GGA r²SCAN, as a closed shell. That state's bonds, charges and core levels are used to choose at most three atoms, within 5.5 Å of the defect. On that structure, r²SCAN, the screened hybrid HSE06 and the GGA PBEsol give each one's binding energy as the difference of two total energies (ΔSCF), without and with a whole core hole. Its electron leaves the cell, the valence electrons relax, and the atoms and the other core electrons are held. The hole has no spin, and there is no spin–orbit coupling. Such an energy holds a constant of the PAW file, so only its shift is given, from a reference in the same supercell. Our own code aligns each cell with the perfect one by its far atoms' core levels, and takes out the potential of a charged defect's images, as Kumagai and Oba's point charges (Phys. Rev. B 89, 195205) in the crystal's calculated static permittivity. Bader charges are from critic2, with the smooth valence density summed in the whole density's basins, so they can differ from all-electron ones. The warm-ups start from neutral atoms' density, which in a charged cell draws a harmless warning from VASP's mixer (BRMIX).", "definitions": "A positive shift is to a higher binding energy. It's that between two peaks of one sample, with one Fermi level, in the limit of few defects. A defect that moves the Fermi level also moves all the peaks together, which isn't counted. A charged defect's own potential is counted, with no screening by free carriers or by a nearby defect of the other sign. The initial-state part is from the Kohn–Sham core level in the ground state, and the screening part is the rest, which is negative where the electrons screen the hole better than at the reference. The final state is the one that an SCF with a closed shell reached, and there are no satellites, widths or intensities. Few atoms lie beside a dilute defect, so a shift doesn't show that its peak could be seen. A small v is a vacancy.", "lab_check": "This method missed its lab check, whose mark was a mean miss of 25%. On 36 shifts of a host's atom with one or two known bonds changed, r²SCAN's mean miss was 0.63 eV, or 56% of the measured shifts' mean size (59% in HSE06 and 52% in PBEsol). Of the 34 that were measured at 0.3 eV or more, it gave 33 the right sign and 1 almost no shift, but it gave the smaller shift of Si–H in silicon the wrong sign. All are lines of O, C, Si, Ge or As, so no metal's line was checked, and none was measured at a lone defect in a bulk crystal. They are of the same bond at a surface, at an interface or in a film, where its strain, screening and charge differ. Our shift was too large in 13 of the 14 where our defect was charged (mostly O–H), and too small in 15 of the 22 where it was neutral. On 6 shifts between two forms of a guest, mostly in heavily doped or implanted samples, r²SCAN's mean miss was 2.55 eV (89%), with every sign right. Most of that miss is from two shifts in SiO₂ between forms of opposite charge, which it made about 2.5 times too large.", "known_error": "In our tests in r²SCAN, a cell about twice as large moved 35 shifts at 16 charged defects by a mean 0.02 eV (1.5% of their mean size) and at most 0.08, and 12 shifts at 6 neutral ones by a mean 0.04 eV (6%) and at most 0.15, at a deep defect in silicon. A cutoff of 600 eV with harder PAW files for the light elements moved 20 shifts by a mean 0.01 eV (0.7%). Like atoms' core levels in the perfect cells differ by up to 0.04 eV, and mostly by under 0.01, so a shift of under 0.1 eV means little. Searching 61 defects again, with three times the random moves, found a lower state at 7 of their 183 stable charges (4%).", "notes": ["Al's own line isn't given, as this defect is the reference for Al's other forms in this crystal."], "lines": [{"line": "O 1s", "atom": "O2", "which": "the O whose bonds the defect changes most, or one of several such, which is on or near a site of its own, 1.8 Å from the nearest part of the defect", "neighbours_in_r²SCAN": "1 Al at 1.79 Å and 3 La at 2.54 to 2.65 Å", "Bader_charge_in_r²SCAN_e": -1.53, "against": "the line of O on the same kind of site in the perfect crystal", "shift_eV": {"r²SCAN": 0.38, "HSE06": 0.39, "PBEsol": 0.31}, "shift_from_the_mean_line_of_all_its_sites_eV": {"r²SCAN": 0.51, "HSE06": 0.52, "PBEsol": 0.44}, "agreement_between_methods": "The three methods agree on the sign. They span 0.08 eV, or 22% of their mean size.", "parts_in_r²SCAN_eV": {"initial_state": 0.07, "screening": 0.31}, "alignment_and_images_included_in_r²SCAN_eV": -0.15, "reference_sites_in_r²SCAN": [{"share": 0.33, "neighbours": "6 La at 2.73 Å", "Bader_charge_e": -1.44, "shift_from_the_mean_eV": -0.26}, {"is_this_atom's": true, "share": 0.67, "neighbours": "4 La at 2.37 to 2.45 Å", "Bader_charge_e": -1.36, "shift_from_the_mean_eV": 0.13}]}, {"line": "O 1s", "atom": "O9", "which": "of the O at and around the defect, the one with the largest initial-state shift, which is on or near a site of its own, 3.6 Å from the nearest part of the defect", "neighbours_in_r²SCAN": "5 La at 2.40 to 2.84 Å", "Bader_charge_in_r²SCAN_e": -1.41, "against": "the line of O on the same kind of site in the perfect crystal", "shift_eV": {"r²SCAN": -0.26, "HSE06": -0.28, "PBEsol": -0.25}, "shift_from_the_mean_line_of_all_its_sites_eV": {"r²SCAN": -0.52, "HSE06": -0.55, "PBEsol": -0.5}, "agreement_between_methods": "The three methods agree on the sign. They span 0.03 eV, or 11% of their mean size.", "parts_in_r²SCAN_eV": {"initial_state": -0.34, "screening": 0.08}, "alignment_and_images_included_in_r²SCAN_eV": -0.15, "reference_sites_in_r²SCAN": [{"is_this_atom's": true, "share": 0.33, "neighbours": "6 La at 2.73 Å", "Bader_charge_e": -1.44, "shift_from_the_mean_eV": -0.26}, {"share": 0.67, "neighbours": "4 La at 2.37 to 2.45 Å", "Bader_charge_e": -1.36, "shift_from_the_mean_eV": 0.13}]}], "structure_in_r²SCAN": {"shape": "One Al lies 0.88 Å from a 7-fold site of La, with 4 O at 1.79 to 1.82 Å.", "largest_force_eV_per_Å": 0.03, "nearest_and_most_shifted_atoms": {"columns": "atom, x, y and z (Å from the defect's middle), Bader charge (e), and initial-state shift (eV; La 3d and O 1s) from its own site in the perfect crystal, or for one of the defect's own atoms from its reference", "rows": ["Al1 0.000 0.000 0.000 +2.45 –", "O2 0.001 -1.779 0.232 -1.53 +0.07", "O3 -1.541 0.890 0.235 -1.53 +0.08", "O4 1.542 0.888 0.235 -1.53 +0.08", "O5 0.000 0.003 -1.816 -1.48 +0.19", "La6 2.000 1.143 -2.356 +2.08 +0.01", "La7 -2.000 1.144 -2.358 +2.08 +0.01", "La8 0.001 -2.294 -2.371 +2.09 +0.03", "O9 0.001 2.631 2.463 -1.41 -0.34", "O10 -2.265 -1.307 2.480 -1.41 -0.34", "O11 2.266 -1.307 2.482 -1.41 -0.34", "La12 1.880 3.319 0.876 +2.10 +0.13", "La13 -1.879 3.322 0.875 +2.10 +0.13", "La14 -3.815 -0.038 0.886 +2.10 +0.11", "La15 3.818 -0.039 0.886 +2.10 +0.11", "La16 -1.930 -3.296 0.875 +2.10 +0.12", "La17 1.935 -3.297 0.876 +2.10 +0.12"]}, "primitive_cell_Å": ["3.9352 0.0000 0.0000", "-1.9676 3.4080 0.0000", "0.0000 0.0000 6.1270"], "supercell_matrix": [[2, 4, 0], [2, -2, 0], [-1, -2, -2]], "nearest_image_Å": 13.6}, "run_times": ["r²SCAN relaxation in VASP, with core levels and a triplet's single point (120 atoms): 2,129 s on 16 vCPUs (AMD EPYC).", "r²SCAN relaxation of the perfect cell in VASP, with core levels (120 atoms): 1,021 s on 16 vCPUs (AMD EPYC).", "r²SCAN single point in VASP, and its Bader charges in critic2, 2 runs (120 atoms): 481 to 1,910 s each on 16 vCPUs (AMD EPYC).", "r²SCAN single points without a core hole and with each, in VASP, from a semilocal warm-up, 2 runs (120 atoms): 1,676 to 2,306 s each on 16 vCPUs (AMD EPYC).", "HSE06 single point without a core hole, in VASP, from a semilocal warm-up, 2 runs (120 atoms): 1,657 to 1,659 s each on 16 vCPUs (AMD EPYC, Intel Xeon).", "HSE06 single point with a core hole, in VASP, from a semilocal warm-up, 4 runs (120 atoms): 1,027 to 2,414 s each on 16 vCPUs (AMD EPYC, Intel Xeon).", "PBEsol single points without a core hole and with each, in VASP, from a semilocal warm-up, 2 runs (120 atoms): 801 to 1,007 s each on 16 vCPUs (AMD EPYC).", "PBEsol single point without a core hole, in VASP, from a semilocal warm-up (120 atoms): 292 s on 16 vCPUs (AMD EPYC)."]}